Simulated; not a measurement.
{"formula": "La2Pt2Ga", "space_group": "C2/c", "property": "electric field gradients and quadrupole couplings", "method": {"name": "r²SCAN", "program": "dft", "known_error": "These runs use's own PAW data, which differ from the ground state's."}, "notes": ["The gradients are for atoms at rest. Vzz is the tensor's principal value of largest size. A coupling is the size of eQVzz/h, for the isotope's tabulated quadrupole moment Q (Stone, IAEA, INDC(NDS)-0833, 2021).", "Spin–orbit coupling is left out, which can move the gradients at and beside Pt. In our tests it moved some heavy elements' by next to nothing, and Bi's in Bi₂Se₃ by over half.", "We haven't compared a gradient at Pt with measurement, so the known error doesn't cover it."], "caution": "Some of these results are doubtful; see the notes after them.", "structure": {"cell": {"a": 9.959, "b": 5.753, "c": 8.25, "beta": 105.05}, "sites": [["La", "8f", 0.1501, 0.1442, 0.1516], ["Pt", "8f", 0.13, 0.3708, 0.5001], ["Ga", "4e", 0, 0.6542, 0.25]], "relaxed_in": "r²SCAN", "starting_structure": "a calculated one from the Alexandria database"}, "values": {"sites": {"La": {"Vzz_1e21_V_per_m2": 9.69, "asymmetry": 0.89, "isotope": "139La", "quadrupole_coupling_size_MHz": 48.3, "highest_NQR_line_MHz": 9.47}, "Pt": {"Vzz_1e21_V_per_m2": 42.5, "asymmetry": 0.21, "Vzz_axis": "at 86° to its shortest bond (to Ga)"}, "Ga": {"Vzz_1e21_V_per_m2": -1.15, "asymmetry": 0.62, "isotope": "69Ga", "quadrupole_coupling_size_MHz": 4.77, "highest_NQR_line_MHz": 2.53}}}, "ground_state": {"method": "r²SCAN", "program": "dft", "energy_above_hull_meV_per_atom": 62, "magnetic_order": "none"}, "notes_on_the_results": {"notes": ["By Löwdin's projections in the DFT code, Pt's d orbitals hold 8.96 electrons, and dxy + dx²−y² − (dxz + dyz)/2 − dz² is −0.05, with z along the axis of Vzz. These counts move charge from anions to cations, so they compare only between sites with like neighbours, and to about 0.03 electron. A positive imbalance makes Vzz more positive, but uneven p orbitals, which aren't counted, often outweigh it.", "The gradient at Pt is what is left of large parts that cancel.", "At La and Ga, a coarser mesh of k-points may change the gradient by up to a quarter, or by 0.04 × 10²¹ V/m² where it is small.", "Where the asymmetry is near 1, Vzz's sign and axis say little."]}, "run_times": {"this_property": ["r²SCAN single point with electric field gradients (10 atoms, 1,764 k-points): 54 s on 16 vCPUs (Intel Xeon).", "r²SCAN single point with electric field gradients on a coarser k-mesh as a check (10 atoms, 810 k-points): 83 s on 4 vCPUs (Intel Xeon).", "r²SCAN single point (10 atoms, 405 k-points): 28 s on 16 vCPUs (Intel Xeon).", "Together these used 27 vCPU-minutes."]}}